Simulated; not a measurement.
{"material": "amorphous SiO₂/largely crystalline HfO₂ with an oxide layer of 75% Yb and 25% Mg", "family": "dipole layers between amorphous silica and largely crystalline hafnia", "design": {"dopant": "Mg", "codopant": "Yb", "share": 75}, "added_cations_1e14_per_cm2": {"Mg": 1.81, "Yb": 5.44}, "method": "Learned potentials made this structure. NEP89 quenched the two films, and PET-MAD relaxed them, and then, with every mass set to 25 u, melted the middle of the stack at 5000 K, held it at 3200 K for 4.5 ps, cooled it to 1400 K in 9 ps and then to 100 K, and relaxed it. r²SCAN in VASP at 420 eV (PAW, Γ point, dipole correction) then relaxed it for up to 12 steps, towards 0.12 eV/Å. Atoms tagged 0 stayed where the potentials put them, and those tagged 2 moved as one body. A threshold shift is the vacuum step of a blank, which is the same stack with a layer of HfO₂, less this stack's. The learned potential is poor for open 4f shells, so it melted Lu in place of Yb, and only the DFT relaxation tells the two apart. There Yb is trivalent, with its 4f electrons held in the core, so their levels are left out of the gap. Our DFT code has no PAW file of Eu, Gd or Yb with 4f in the core, so VASP calculated these cells. The undoped ones are our DFT code's.", "check_against_measurements": "This method missed its check: for six elements, differences between mean shifts were 0.32 V off, where 0.25 was allowed and predicting no change gives 0.44. That supports a large change's direction, and not its size. The other quantities are unchecked. No measured shift was compared for Yb.", "limits": "There is no silicon channel, gate metal or fixed charge, and the layer was put at the interface by hand. The potentials have no explicit long-range electrostatics. PET-MAD's energies favour large dipoles more than r²SCAN's do, so it probably exaggerates differences between layers. The slab's free faces can set its gap. The melt's height is fixed by an assumed volume for each oxide, which the added thickness mostly repeats.", "note": "This is one small glass. Its step scatters from glass to glass by 0.6 to 1.2 V, depending on the layer, so only the mean of many is a prediction. A state's shares are of its weight inside VASP's PAW spheres, and another division would give other shares.", "zero_of_the_shifts": "The blank only adds HfO₂ to HfO₂, which should shift nothing, yet its vacuum step lies 0.26 ± 0.05 V from that of the stack with no layer, for an unknown cause. So the zero of these shifts is unsure by about that much, and those from the blank were mostly more negative than the measured ones.", "threshold_shift_of_all_cells_V": {"mean": -0.277, "standard_error": 0.067, "cells": 126, "mean_from_the_stack_with_no_layer": -0.003}, "r2SCAN": {"vacuum_step_hafnia_less_silica_eV": -1.427, "slab_gap_eV": 4.251, "highest_filled_state_shares": {"O": 0.92, "Si": 0.0, "Hf": 0.05, "Yb": 0.03, "Mg": 0.0}, "lowest_empty_state_shares": {"O": 0.14, "Si": 0.0, "Hf": 0.85, "Yb": 0.01, "Mg": 0.0}, "threshold_shift_V": 0.137, "largest_force_left_eV_per_angstrom": 0.325, "dopants": {"Mg": {"effective_coordination_number": 3.74, "oxygen_bond_angstrom": 2.023, "share_of_its_oxygens_on_Si": 0.71, "share_of_its_oxygens_on_Hf": 0.29}, "Yb": {"effective_coordination_number": 5.24, "oxygen_bond_angstrom": 2.221, "share_of_its_oxygens_on_Si": 0.45, "share_of_its_oxygens_on_Hf": 0.69}}, "Si_O_Si_bridges": 40, "oxygens_on_one_Si": 16, "O_O_bonds": 0}, "structure_from_the_learned_potentials": {"cell_angstrom": [10.5, 10.5, 29.0], "elements": "O Si O Si O O O Si Si Si Si O O O O O O O Si O O O O O O O O Si Si O O O Si Si Si Si O O O O O Si O Si Si O O Si O O O Si Si Si O O Si O O O O O O O O O O Si Si O O Si O O O Hf Hf O O O O Hf Hf O O Hf O O O Hf Hf O Hf O O O O O O Hf Hf Hf O Hf Hf O O O O O O O O O Hf Hf Hf O O O O Hf Hf O O O Hf O O Hf O Hf Hf O Hf O O O O Hf O O O O O Yb O O Yb Mg O Yb Yb O O Mg O O Yb Yb O O O", "tags": "0001110010001000011100110010001011000011000011100001111111001111101111101221112211222212211111211122221112111111111222212222221111212121221222221111111111111111111", "positions_angstrom": [[5.39, 8.342, 6.096], [2.246, 3.444, 6.18], [2.34, 6.485, 8.164], [3.72, 8.374, 11.358], [9.057, 5.336, 10.881], [7.049, 1.327, 12.817], [1.194, 2.421, 5.463], [0.856, 8.887, 6.679], [7.697, 4.639, 10.351], [4.861, 2.137, 6.795], [2.404, 6.354, 6.535], [0.125, 1.775, 7.788], [9.826, 9.076, 10.505], [1.341, 10.381, 6.241], [5.27, 7.155, 8.412], [6.27, 3.005, 6.807], [5.158, 4.375, 8.655], [3.507, 3.69, 10.564], [2.694, 3.425, 14.163], [2.27, 8.315, 16.985], [3.773, 2.955, 5.888], [7.704, 4.504, 8.691], [6.612, 9.35, 13.233], [5.777, 3.327, 12.866], [3.962, 6.274, 6.167], [1.108, 8.76, 8.276], [2.586, 8.027, 10.293], [6.443, 4.4, 7.66], [5.823, 9.786, 6.71], [7.312, 9.922, 6.121], [7.574, 10.362, 10.791], [1.628, 7.661, 5.94], [8.655, 6.763, 13.906], [6.59, 2.477, 11.733], [0.986, 2.712, 8.768], [5.941, 8.342, 9.268], [6.418, 5.698, 6.668], [5.719, 9.681, 8.339], [3.832, 2.426, 14.849], [0.933, 8.482, 12.703], [4.353, 1.982, 8.346], [0.433, 1.247, 6.284], [5.031, 0.62, 6.237], [8.786, 10.09, 6.674], [9.955, 8.771, 12.132], [5.176, 8.477, 10.661], [3.891, 7.185, 12.513], [1.553, 7.498, 9.178], [9.752, 8.802, 6.411], [9.444, 0.815, 5.822], [1.853, 4.984, 5.845], [2.129, 3.228, 11.305], [0.073, 5.132, 10.432], [3.044, 7.062, 16.261], [9.173, 10.065, 12.801], [1.911, 6.904, 15.07], [7.601, 10.308, 12.446], [5.58, 2.208, 10.509], [0.121, 3.906, 9.415], [8.699, 10.322, 8.289], [7.553, 8.182, 9.419], [6.396, 5.319, 10.984], [9.024, 7.502, 12.514], [0.461, 6.6, 9.918], [1.562, 2.132, 10.204], [2.088, 3.343, 7.779], [1.22, 4.639, 11.534], [8.467, 9.517, 9.704], [4.623, 3.083, 9.517], [7.874, 3.15, 11.049], [3.468, 10.187, 14.894], [5.295, 6.881, 6.81], [5.758, 4.437, 15.289], [7.811, 0.663, 23.533], [7.482, 9.413, 21.72], [4.564, 6.17, 19.374], [5.818, 2.616, 14.833], [8.712, 0.476, 16.539], [10.251, 0.668, 23.482], [4.954, 9.42, 21.524], [8.796, 0.855, 19.231], [3.583, 0.79, 16.574], [1.12, 4.163, 22.009], [2.56, 4.162, 23.535], [5.001, 7.668, 23.482], [8.956, 5.913, 23.109], [6.733, 2.849, 18.102], [7.81, 4.163, 23.537], [2.233, 2.413, 21.721], [10.031, 4.429, 15.808], [7.582, 4.837, 18.555], [5.822, 1.092, 16.195], [7.286, 0.856, 17.8], [4.547, 7.374, 15.564], [2.56, 0.662, 23.535], [8.221, 4.963, 16.626], [1.587, 3.631, 15.322], [1.7, 0.556, 17.116], [7.483, 2.414, 21.722], [3.705, 5.912, 23.11], [3.706, 9.412, 23.109], [6.37, 4.165, 22.01], [8.686, 6.686, 19.012], [10.457, 5.847, 19.353], [5.055, 2.756, 19.337], [2.232, 9.413, 21.72], [3.715, 4.336, 19.476], [5.87, 0.81, 19.768], [0.458, 5.456, 17.423], [1.085, 4.09, 19.821], [3.277, 4.794, 13.537], [9.742, 5.555, 14.166], [3.267, 5.894, 17.375], [2.213, 2.555, 12.79], [10.242, 2.238, 19.427], [1.119, 0.663, 22.009], [8.956, 2.414, 23.11], [10.251, 4.168, 23.479], [10.205, 2.42, 21.525], [6.103, 7.58, 19.99], [7.811, 7.663, 23.534], [1.12, 7.663, 22.007], [8.956, 9.413, 23.109], [2.56, 7.662, 23.533], [10.204, 9.422, 21.523], [10.204, 5.922, 21.523], [1.844, 9.368, 18.678], [3.49, 9.656, 12.294], [3.799, 2.473, 17.749], [10.414, 1.221, 16.05], [2.233, 5.912, 21.72], [5.235, 9.311, 19.432], [6.37, 7.663, 22.009], [1.081, 0.613, 19.833], [6.369, 0.663, 22.008], [9.484, 2.699, 15.092], [7.483, 5.912, 21.723], [10.251, 7.668, 23.48], [3.594, 7.977, 19.374], [3.705, 2.412, 23.111], [4.955, 2.419, 21.526], [5.0, 4.167, 23.482], [5.001, 0.665, 23.481], [4.954, 5.922, 21.525], [0.549, 10.233, 14.866], [0.254, 8.377, 15.86], [6.179, 4.36, 19.979], [10.436, 9.101, 17.857], [5.369, 5.443, 12.801], [1.968, 10.054, 13.527], [0.849, 7.689, 19.824], [8.993, 8.951, 19.37], [6.555, 6.288, 15.953], [3.873, 10.17, 18.2], [7.066, 6.32, 13.801], [2.069, 6.412, 13.207], [8.746, 7.644, 15.278], [9.128, 4.037, 19.461], [2.241, 4.03, 17.871], [4.761, 8.884, 13.977], [0.218, 2.726, 17.524], [6.995, 9.416, 18.33], [5.953, 5.993, 17.933]]}, "structure_after_r2SCAN": {"cell_angstrom": [10.5, 10.5, 29.0], "elements": "O Si O Si O O O Si Si Si Si O O O O O O O Si O O O O O O O O Si Si O O O Si Si Si Si O O O O O Si O Si Si O O Si O O O Si Si Si O O Si O O O O O O O O O O Si Si O O Si O O O Hf Hf O O O O Hf Hf O O Hf O O O Hf Hf O Hf O O O O O O Hf Hf Hf O Hf Hf O O O O O O O O O Hf Hf Hf O O O O Hf Hf O O O Hf O O Hf O Hf Hf O Hf O O O O Hf O O O O O Yb O O Yb Mg O Yb Yb O O Mg O O Yb Yb O O O", "tags": "0001110010001000011100110010001011000011000011100001111111001111101111101221112211222212211111211122221112111111111222212222221111212121221222221111111111111111111", "positions_angstrom": [[5.39, 8.342, 6.096], [2.246, 3.444, 6.18], [2.34, 6.485, 8.164], [3.708, 8.534, 11.306], [9.023, 5.367, 10.855], [6.978, 1.29, 12.72], [1.194, 2.421, 5.463], [0.856, 8.887, 6.679], [7.664, 4.66, 10.342], [4.861, 2.137, 6.795], [2.404, 6.354, 6.535], [0.125, 1.775, 7.788], [9.888, 9.158, 10.379], [1.341, 10.381, 6.241], [5.27, 7.155, 8.412], [6.27, 3.005, 6.807], [5.158, 4.375, 8.655], [3.374, 3.776, 10.427], [2.767, 3.785, 14.009], [2.232, 8.782, 16.79], [3.773, 2.955, 5.888], [7.704, 4.504, 8.691], [6.712, 9.318, 13.214], [6.078, 3.545, 13.142], [3.962, 6.274, 6.167], [1.108, 8.76, 8.276], [2.592, 7.981, 10.305], [6.443, 4.4, 7.66], [5.823, 9.786, 6.71], [7.312, 9.922, 6.121], [7.548, 10.304, 10.733], [1.628, 7.661, 5.94], [8.796, 6.881, 13.7], [6.571, 2.598, 11.878], [0.986, 2.712, 8.768], [5.941, 8.342, 9.268], [6.418, 5.698, 6.668], [5.719, 9.681, 8.339], [3.924, 2.914, 14.789], [0.98, 8.628, 12.584], [4.353, 1.982, 8.346], [0.433, 1.247, 6.284], [5.031, 0.62, 6.237], [8.786, 10.09, 6.674], [10.008, 8.907, 11.998], [5.175, 8.555, 10.638], [3.959, 7.511, 12.58], [1.553, 7.498, 9.178], [9.752, 8.802, 6.411], [9.444, 0.815, 5.822], [1.853, 4.984, 5.845], [2.07, 3.3, 11.275], [0.029, 5.152, 10.408], [3.163, 7.641, 16.072], [9.224, 10.193, 12.668], [2.114, 7.351, 14.866], [7.621, 10.34, 12.377], [5.436, 2.398, 10.725], [0.121, 3.906, 9.415], [8.699, 10.322, 8.289], [7.557, 8.153, 9.377], [6.356, 5.368, 10.931], [9.071, 7.639, 12.31], [0.43, 6.617, 9.881], [1.52, 2.127, 10.228], [2.088, 3.343, 7.779], [1.144, 4.674, 11.519], [8.464, 9.495, 9.663], [4.575, 3.116, 9.533], [7.819, 3.183, 11.051], [3.329, 10.697, 14.625], [5.295, 6.881, 6.81], [5.434, 5.273, 15.09], [7.801, 1.225, 23.122], [7.473, 9.975, 21.308], [4.658, 6.703, 18.982], [5.829, 3.396, 15.199], [8.439, 1.156, 16.015], [10.242, 1.23, 23.071], [4.944, 9.981, 21.112], [8.78, 1.444, 18.782], [3.56, 1.281, 16.268], [1.111, 4.724, 21.597], [2.55, 4.723, 23.123], [4.991, 8.229, 23.07], [8.947, 6.475, 22.697], [6.532, 3.429, 17.406], [7.801, 4.724, 23.126], [2.224, 2.974, 21.309], [10.175, 4.585, 15.538], [7.604, 5.298, 18.044], [5.643, 1.432, 16.048], [7.211, 1.346, 17.454], [4.65, 8.122, 15.492], [2.551, 1.224, 23.123], [8.245, 5.111, 16.144], [1.799, 4.277, 15.212], [1.659, 1.02, 16.841], [7.473, 2.976, 21.31], [3.696, 6.474, 22.698], [3.696, 9.973, 22.697], [6.361, 4.726, 21.598], [8.704, 7.195, 18.458], [10.434, 6.364, 18.957], [5.001, 3.298, 18.971], [2.223, 9.975, 21.309], [3.767, 4.881, 19.139], [5.885, 1.37, 19.36], [0.484, 6.002, 17.04], [1.082, 4.649, 19.422], [3.304, 5.052, 13.179], [10.092, 5.913, 13.986], [3.399, 6.453, 17.156], [2.237, 2.727, 12.803], [10.216, 2.794, 19.038], [1.11, 1.225, 21.598], [8.947, 2.975, 22.699], [10.242, 4.73, 23.067], [10.196, 2.982, 21.113], [6.171, 8.144, 19.599], [7.802, 8.224, 23.122], [1.111, 8.225, 21.595], [8.946, 9.974, 22.698], [2.551, 8.223, 23.121], [10.195, 9.984, 21.111], [10.194, 6.484, 21.112], [1.773, 9.982, 18.335], [3.418, 9.926, 12.055], [3.729, 2.983, 17.453], [10.372, 1.348, 15.806], [2.223, 6.473, 21.308], [5.213, 9.839, 19.058], [6.36, 8.225, 21.597], [1.044, 1.205, 19.469], [6.36, 1.224, 21.596], [10.081, 2.872, 14.601], [7.474, 6.474, 21.311], [10.242, 8.23, 23.068], [3.678, 8.459, 19.053], [3.696, 2.974, 22.699], [4.946, 2.98, 21.114], [4.991, 4.729, 23.07], [4.992, 1.226, 23.069], [4.944, 6.483, 21.113], [0.476, 10.324, 14.709], [0.279, 8.458, 15.674], [6.268, 4.794, 19.533], [10.328, 9.736, 17.429], [5.412, 5.663, 12.764], [1.872, 10.322, 13.322], [0.765, 8.251, 19.406], [8.933, 9.407, 18.956], [6.643, 7.017, 15.595], [3.757, 10.714, 17.975], [7.285, 6.305, 13.614], [2.073, 6.688, 13.077], [8.73, 7.83, 15.055], [9.123, 4.596, 19.064], [2.291, 4.621, 17.52], [4.725, 9.435, 13.77], [0.158, 3.198, 17.134], [6.985, 9.92, 17.95], [6.097, 6.551, 17.558]]}, "run_times": ["melt and quench of 2 cells with the learned potential PET-MAD, 64 runs (163 atoms): 2,110 to 5,695 s each on 4 vCPUs (AMD EPYC, Intel Xeon).", "r²SCAN relaxation in VASP, 128 runs (163 atoms): 940 to 15,876 s each on 16 vCPUs (AMD EPYC, Intel Xeon).", "HSE06 single point in VASP, 4 runs (163 atoms): 1,570 to 2,206 s each on 16 vCPUs (AMD EPYC)."]}